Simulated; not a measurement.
{"formula": "BaCrOsO6", "space_group": "P312", "property": "refractive index and optical absorption", "method": {"name": "r²SCAN by independent particles, moved to HSE06's gap, without excitons, local fields, phonons or spin–orbit coupling", "program": "dft", "known_error": "In our test on PbTe, whose gap spin–orbit coupling nearly closes, this method falsely made it a solar cell of 28% efficiency."}, "notes": ["Spin–orbit coupling, which is left out, may change the gap and this spectrum.", "The onsets share the error of HSE06's gap. In our tests on 44 magnetic insulators of 3d metals, HSE06 missed the measured gap, mostly an edge of absorption, by 0.7 eV on average, and was usually too wide.", "The remaining notes are on the crystal's structure and ground state.", "With spin–orbit coupling a gap in r²SCAN is usually too narrow, so it needn't be nearer the real one than the gap without.", "The magnetic orders were compared without spin–orbit coupling, which is strong on Os, and can change which is lowest.", "r²SCAN can choose the wrong magnetic order, or give one to a crystal that really has none."], "caution": "Some of these results are doubtful; see the notes after them.", "structure": {"cell": {"a": 5.161, "c": 5.648}, "sites": [["Ba", "1a", 0, 0, 0], ["Cr", "1d", "1/3", "2/3", 0.5], ["Os", "1f", "2/3", "1/3", 0.5], ["O", "6l", 0.3999, 0.0042, 0.6909]], "relaxed_in": "r²SCAN", "starting_structure": "a calculated one from the Alexandria database"}, "values": {"refractive_index_at_long_wavelengths": 2.92, "electronic_permittivity": 8.75, "refractive_index_at_589_nm": 1.41, "refractive_index_at_589_nm_by_polarisation": {"across c": 0.83, "along c": 2.57}, "birefringence_at_long_wavelengths": 1.028, "birefringence_at_589_nm": 1.738, "abbe_number": null, "onset_of_direct_absorption_at_1_per_μm_eV": 1.31, "onset_above_band_gap_eV": 0.29, "onset_of_direct_absorption_at_10_per_μm_eV": 1.33, "direct_absorption_at_589_nm_per_μm": 38, "efficiency_of_an_ideal_solar_cell_0.5_μm_thick_by_direct_absorption_percent": 23.1}, "ground_state": {"method": "r²SCAN", "program": "dft", "energy_above_hull_meV_per_atom": 76, "magnetic_order": "antiferromagnetic"}, "notes_on_the_results": {"notes": ["Spin–orbit coupling takes much of r²SCAN's gap, so this spectrum, which lacks it, may be far from the real one.", "Every transition is moved up by 0.92 eV, which makes the least direct gap 1.31 eV, as in HSE06. The band gap in HSE06 is 1.02 eV, and without phonons nothing is absorbed between the two.", "The transition across r²SCAN's least direct gap is weak: its Kane energy 2|p|²/m is 0.54 eV, as a mean over polarisations (0.80 across c and 0.01 along c). Several states lie at each end, and the Kane energy is summed over those at one end. No transition at that point up to 3.0 eV higher has a mean Kane energy of 1 eV. But absorption is strong just above that gap, so the transition across the least direct gap doesn't describe the edge.", "Some polarisation reaches 1 per μm at 1.31 eV, and at 1.64 eV all of them do, a spread of 0.32 eV. By axis, it is first reached at 1.31 eV across c and 1.64 eV along c.", "Up to 8 eV, the mean ε₂, smoothed by 0.1 eV, has peaks of 15 at 1.5 eV, 6.6 at 4.4 eV and 4.2 at 6.8 eV.", "Light of 589 nm lies above the direct gap, so the index there is the real part of a complex one, which we haven't tested and which can change fast with the wavelength. The mean index doesn't rise from 656 nm to 486, where it is 2.12 and 1.23, so it has no Abbe number.", "The mean indices, the absorption, its onsets and the efficiency are from n and k averaged over the three principal polarisations, whose permittivities are the eigenvalues of the complex tensor. The electronic permittivity is the mean of those eigenvalues in the static limit, and so needn't be the mean index squared. At 589 nm the three polarisations have indices of 0.83, 0.83 and 2.57, and coefficients 4πk/λ of 52, 52 and 8.8 per μm. Where the polarisations differ much, a real film or powder can be far from their mean, depending on its grains' size and orientation. For the first and second polarisations, ε₁ is negative, and a flat face would reflect 64% of the light, so the coefficient says how fast light dies away inside the crystal, and not how much of a beam is absorbed. Strong transitions at lower photon energies push at least one polarisation's ε₁ near or below zero there. Local fields and those transitions' lifetimes would move and weaken that resonance, so the values at this wavelength are only rough.", "Sunlight (AM1.5G) offers 47.1 mA/cm² above the band gap of 1.02 eV, of which a film 500 nm thick on a mirror, with no reflection at its front, absorbs 34.7 by direct transitions. With only the radiative loss of a perfect absorber with that gap, a film's efficiency would be 23.1%. That is as uncertain as the absorption near the edge.", "The shift exceeds the gap that it corrects, so the strength of the absorption near the edge is uncertain. Where that absorption is strong, the index is uncertain too, even at long wavelengths. In a magnet one shift for all transitions is crude, and those within an ion's own shell, which colour many such crystals, are missing. If p, d or f levels of Os form a band edge, spin–orbit coupling mixes them, which can brighten a weak or forbidden transition, though not one that parity forbids, and can shrink the spread between polarisations.", "HSE06 can hold up moments and open a false gap in a compound of a 4d or 5d metal that is really a metal, as many ruthenates and molybdates are.", "The remaining notes are on the crystal's structure and ground state.", "Without a U, the gap in r²SCAN of a compound with moments on an open d shell can be several times too narrow."]}, "run_times": {"this_property": ["HSE06 single point with band energies (18 atoms, 32 k-points, bands at 3 k-points, spin-polarised): 3.4 min on 16 vCPUs (Intel Xeon).", "r²SCAN single point with independent-particle optics (18 atoms, 500 k-points, 162 bands, k·p interpolation between the k-points, spin-polarised): 2.6 min on 16 vCPUs (Intel Xeon).", "r²SCAN single point with independent-particle optics (18 atoms, 500 k-points, 1 k-point for the optics, 52 empty bands, spin-polarised): 77 s on 16 vCPUs (Intel Xeon).", "Together these used 1.9 vCPU-hours."]}}